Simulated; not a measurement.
{"step": "SiClI3* → SiI3* + Cl*", "face": "CoSi(100)", "about": "Part of a network of reactions for the thermal atomic layer deposition of CoSi on itself. The slab was cut from the crystal at rev-vdW-DF2's lattice (a = 4.419 Å), and is 7.5 Å thick, with its lowest 50% of atoms held and Co and Si outermost. In rev-vdW-DF2 it had the lowest surface energy, by only 1 to 3%, of 29 endings of 6 low-index faces that aren't polar, each in its smallest cell, at chemical potentials midway between those of the film's equilibria with its two neighbouring solids. In rev-vdW-DF2's tests of this slab with Cl, CO and an adatom, a finer k-mesh than the energies' moved an energy of adsorption by up to 0.008 eV (0.5%), a wider cell (where the site was the same) by 0.005 eV (0.3%), and more held layers by 0.01 eV (0.7%), where the percentages are of those energies' mean size. The clean slab has no moment in rev-vdW-DF2, but r²SCAN+rVV10 has a magnetic state that is 20 meV an atom lower, which isn't used.", "method": "Plane-wave PAW DFT in our DFT code. rev-vdW-DF2 made the structures and vibrations, from starts that learned potentials proposed, and r²SCAN+rVV10, optB88-vdW and RPBE are single points on those structures. optB88-vdW is close kin to rev-vdW-DF2, so their agreement shows little, and RPBE has no dispersion, so it binds large fragments too weakly. A star marks what is adsorbed. Each fragment is alone in its cell on a clean face, where a film that grows is crowded and rough. Energies are electronic, with no zero-point energy unless they say so. The slab is Co48Si48, with its lowest 48 atoms held, in a cell of 1.17 nm² by 25 Å, with a dipole correction. Its k-mesh is 2×2 shifted for structures and 3×3 for energies, which are extrapolated from a Gaussian smearing of 0.2 eV. Each energy had a search for lower electronic states. rev-vdW-DF2's also tested for a magnet, and the other methods have spin only where it found one. Wavenumbers are with the slab held still, so by the reduced mass the stretch of a bond to one of its atoms is too low, by up to about half where that atom is much the lighter. Reactants and products are each at their lowest found, and apart, from runs that aren't among those timed here. For a metal complex that any cycle doses, a whole silane, H2, O2, O3 and N2O, that is only among the forms in which it lands from the gas. Free molecules and solids were relaxed in rev-vdW-DF2 too, in cells and meshes of their own, and each method has one cutoff for them and the slab. Atoms count as bonded within 1.22 times the sum of their covalent radii plus 0.1 Å, and hollows of different stacking aren't told apart.", "search": "The learned potential PET-MAD began 18 scans and 40 guesses with the bonds half made, and refined the lowest, which it also tried at 24 other places. Another learned potential climbed from 32 copies of the lowest tops. DFT tried 1 of the lowest paths, and a lower one may exist. Moves between sites and conformers are taken to be faster than the step. One calculator jumped between all these structures, which is the likely cause of any warning on its trajectory's energy.", "known_errors": ["Against 15 barriers of small molecules on Ru, Rh, Ir and NiAl, derived from measurements (three are those of functionals that match molecular beams, one of them RPBE), the mean absolute error was 0.41 eV (46% of the mean size) in rev-vdW-DF2, 0.50 (55%) in r²SCAN+rVV10, 0.35 (39%) in optB88-vdW and 0.16 (18%) in RPBE. On average rev-vdW-DF2 put the 7 from the gas 0.56 eV (77%) too low, the 5 splittings on the surface 0.29 eV (31%) too low and the 3 recombinations 0.28 eV (22%) too high. In rev-vdW-DF2, 29 differences between them of over 0.2 eV (0.87 on average) were 58% off, and 86% had the right sign. So rev-vdW-DF2 missed our pass mark (0.2 eV and 25%, with differences under 50% off and 85% right in sign). RPBE met it. Trends between faces are barely tested. No measured case had a halogen, a precursor or a large ligand, or was on Mo or a silicide.", "A random 162 steps were searched again on PET-MAD alone, about three times as hard and from another seed. In rev-vdW-DF2 its top was over 0.1 eV lower (about 14% of a typical barrier) in 24, and that much higher in 11. Only 10 of the lower ones were converged saddles that lead to the products, and those were at most 0.5 eV lower.", "As a test of the program alone, VASP made r²SCAN+rVV10 single points on the same structures for 1099 steps of smaller fragments without spin. Its barriers differed from our DFT code's by a mean 0.004 eV (0.6% of their mean size), and by at most 0.03."], "outcome": "The top is a saddle that was converged on DFT's forces, with a negative curvature along its mode. DFT relaxations from its two sides gave the structures before and after it. Those could stop at 0.05 eV/Å, so either may be a shelf and no true minimum.", "reaction_energy_eV": {"rev-vdW-DF2": -0.18, "r²SCAN+rVV10": -0.2, "optB88-vdW": -0.15, "RPBE": -0.33, "range": "0.18 eV, 84% of their mean size (0.05 eV without RPBE)", "signs": "agree"}, "in_rev-vdW-DF2": {"apart": {"SiClI3*": "Si to 1 Si; I to 1 Co (×3)", "Cl*": "Cl to 1 Co and 1 Si", "SiI3*": "I to 1 Co (×2); Si to 1 Co"}, "along_the_path": {"before": {"eV_against_the_top_on_the_structures_mesh": -0.78, "parting_Cl1–Si2_Å": 2.38, "bonded": "Cl to 1 Co; Si to 1 Si; I to 1 Co (×2)"}, "top": {"eV_against_the_top_on_the_structures_mesh": 0.0, "parting_Cl1–Si2_Å": 4.91, "bonded": "Cl to 1 Si; Si to 1 Si; I to 1 Co (×2)"}, "after": {"eV_against_the_top_on_the_structures_mesh": -0.82, "parting_Cl1–Si2_Å": 6.24, "bonded": "Cl to 1 Co and 1 Si; Si to 1 Si; I to 1 Co (×2)"}}, "at_the_top": {"bonds_to_the_slab_Å": {"Cl1–Si(s)": [2.46], "Si2–Si(s)": [2.42], "I4–Co(s)": [2.58], "I5–Co(s)": [2.59]}, "own_bonds_Å": {"Si2–I3": 2.48, "Si2–I4": 2.63, "Si2–I5": 2.65}, "bader_charge_e": -0.75, "bader_charges_e": {"Cl1": -0.58, "Si2": 0.76, "I3": -0.41, "I4": -0.26, "I5": -0.26}, "work_function_eV": {"clean": 4.79, "with_it": 4.96}, "d_band_centre_of_the_bonded_atoms_when_clean_eV": -1.05, "largest_move_of_a_slab_atom_Å": 0.13, "wavenumbers_cm-1": "106i 27 29 36 49 67 70 79 94 103 106 165 248 286 348"}}, "run_times": ["a search for a fragment's poses with the learned potential PET-MAD (101 atoms): 773 s on 16 vCPUs (AMD EPYC).", "a search for a step's saddles with the learned potential PET-MAD (101 atoms): 1,626 s on 16 vCPUs (AMD EPYC).", "rev-vdW-DF2 search for a saddle and its ends in our DFT code, with the learned potential PET-MAD choosing the steps, 2 runs (101 atoms): 715 to 2,239 s each on 16 vCPUs (AMD EPYC, Intel Xeon).", "rev-vdW-DF2 relaxation of a slab in our DFT code (96 atoms): 26 s on 16 vCPUs (AMD EPYC).", "rev-vdW-DF2 single point on a slab in our DFT code, with a search for lower electronic states, 3 runs (96 to 101 atoms): 18 to 1,047 s each on 16 vCPUs (AMD EPYC, Intel Xeon).", "r²SCAN+rVV10 single point on a slab in our DFT code, with a search for lower electronic states, 2 runs (96 to 101 atoms): 173 to 247 s each on 16 vCPUs (AMD EPYC, Intel Xeon).", "optB88-vdW single point on a slab in our DFT code, with a search for lower electronic states, 2 runs (96 to 101 atoms): 42 to 64 s each on 16 vCPUs (AMD EPYC).", "RPBE single point on a slab in our DFT code, with a search for lower electronic states, 2 runs (96 to 101 atoms): 36 to 42 s each on 16 vCPUs (AMD EPYC).", "searches for saddles and their ends with a learned potential, and not DFT (101 atoms): 6 s on one shared H100.", "rev-vdW-DF2 relaxation of a held top in our DFT code, with the learned potential PET-MAD choosing the steps (101 atoms): 241 s on 16 vCPUs (Intel Xeon).", "rev-vdW-DF2 force constants of an adsorbate by finite differences in our DFT code (101 atoms): 666 s on 16 vCPUs (Intel Xeon)."]}